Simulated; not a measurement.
{"formula": "RhCu2Au", "space_group": "P4/mmm", "property": "electric field gradients and quadrupole couplings", "method": {"name": "r²SCAN", "program": "dft", "known_error": "These runs use the DFT code's usual PAW data, as the ground state did."}, "notes": ["The gradients are for atoms at rest. Vzz is the tensor's principal value of largest size. A coupling is the size of eQVzz/h, for the isotope's tabulated quadrupole moment Q (Stone, IAEA, INDC(NDS)-0833, 2021).", "Spin–orbit coupling is left out, which can move the gradients at and beside Au. In our tests it moved some heavy elements' by next to nothing, and Bi's in Bi₂Se₃ by over half.", "The gradients are those of the magnetic state, whose order, uneven filling of the orbitals or slight distortion can give a site a gradient or an asymmetry that the structure's symmetry forbids. Where it makes a site's atoms differ, the largest is given. An NQR line leaves out the hyperfine field of that order, which would split it.", "The remaining notes are on the crystal's structure and ground state.", "The magnetic orders were compared without spin–orbit coupling, which is strong on Rh, and can change which is lowest."], "caution": "Some of these results are doubtful; see the notes after them.", "structure": {"cell": {"a": 3.036, "c": 5.89}, "sites": [["Rh", "1a", 0, 0, 0], ["Cu", "2h", 0.5, 0.5, 0.2356], ["Au", "1b", 0, 0, 0.5]], "relaxed_in": "r²SCAN", "starting_structure": "a calculated one from the Alexandria database"}, "values": {"sites": {"Rh": {"Vzz_1e21_V_per_m2": -3.81, "asymmetry": 0.0}, "Cu": {"Vzz_1e21_V_per_m2": -0.18, "asymmetry": 0.0, "isotope": "63Cu", "quadrupole_coupling_size_MHz": 0.976, "highest_NQR_line_MHz": 0.488}, "Au": {"Vzz_1e21_V_per_m2": -13.2, "asymmetry": 0.0, "Vzz_axis": "along c (towards a neighbouring Rh)", "isotope": "197Au", "quadrupole_coupling_size_MHz": 174, "highest_NQR_line_MHz": 87.1}}}, "ground_state": {"method": "r²SCAN", "program": "dft", "energy_above_hull_meV_per_atom": 70, "magnetic_order": "antiferromagnetic", "kind_of_order_is_decided_in_this_method": false}, "notes_on_the_results": {"notes": ["By Löwdin's projections in the DFT code, Au's d orbitals hold 9.76 electrons, and dxy + dx²−y² − (dxz + dyz)/2 − dz² is +0.02, with z along the axis of Vzz. These counts move charge from anions to cations, so they compare only between sites with like neighbours, and to about 0.03 electron. A positive imbalance makes Vzz more positive, but uneven p orbitals, which aren't counted, often outweigh it.", "The gradient at Au is less sure than the known error says. Those of linear gold(I) were 11 to 38% too small, and those of square-planar gold(III) up to 1.9 mm/s off, most of all where the measured one is near zero.", "At Rh and Cu, a coarser mesh of k-points may change the gradient by up to a quarter, or by 0.04 × 10²¹ V/m² where it is small.", "The remaining notes are on the crystal's structure and ground state.", "The magnetic order is undecided, since the lowest states are too close to rank with confidence. DFT often gives a metal weak moments that the real one lacks, so this one's may not be real."]}, "run_times": {"this_property": ["r²SCAN single point with electric field gradients (8 atoms, 3,610 k-points, spin-polarised): 52 s on 16 vCPUs (Intel Xeon).", "r²SCAN single point with electric field gradients on a coarser k-mesh as a check (8 atoms, 1,734 k-points, spin-polarised): 3.3 min on 4 vCPUs (Intel Xeon).", "r²SCAN single point (8 atoms, 1,936 k-points, spin-polarised): 53 s on 16 vCPUs (Intel Xeon).", "Together these used 41 vCPU-minutes."]}}